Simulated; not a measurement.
{"property": "formation energy and charge levels of a defect in a 2D semiconductor or insulator", "host": "monolayer MoSi₂N₄ (MoSi₂N₄ type (α₁))", "formula": "MoSi2N4", "defect": "Se on an inner site of N", "symbol": "Se_N(inner)", "series": ["Atoms on an inner site of N, in monolayer MoSi₂N₄, with what is put in changing", "Monolayers with Se on the site of an anion, with the host changing"], "method": "Plane-wave PAW DFT in our DFT code, on a free-standing monolayer that repeats only in its plane, with no symmetry and no vibrations. r²SCAN+rVV10 made 67 rough relaxations in a cell of 112 sites at one k-point, from different sites, remade bonds, random moves and net spins, and from the lowest neutral shapes among 120 relaxations in a learned potential. The search had no starts from the learned potential PET-MAD. In 3,051 other cases its starts gave a neutral form over 0.1 eV (4% of a typical gap) below the other first starts' in 1.0%, and such a form of another defect in 2.4%. That test covered only neutral states. r²SCAN+rVV10 relaxed the lowest few at each charge in the main cell of 252 sites at Γ, and HSE06, which has no dispersion here, relaxed the lowest few of those, and each charge's shape at the next. r²SCAN+rVV10 also tried HSE06's lowest. rev-vdW-DF2 relaxed only r²SCAN+rVV10's lowest, or failing that HSE06's. Each of these three functionals has its own lattice, which is held. Forces were brought under 0.025 eV/Å. The charges from −2 to +2 were tried. The screened hybrid is a single point on HSE06's structure. It is r²SCAN with a share of exact exchange that follows the sheet's calculated screening, from 10% at short range to 100% at long range. Spin–orbit coupling is only in the values that name it, which are single points with any moment along the normal. Each listed charge's lowest state in the main cell was tested by our DFT code's search for lower electronic states. A charged cell is corrected to a lone defect by our own form of the dielectric-slab correction (after Komsa and others, Phys. Rev. X 4, 031044), with r²SCAN+rVV10's static polarisabilities and the far atoms' potentials.", "lab_check_and_known_error": "This kind missed its lab check for levels, sites and ionisation energies, and passed it for the type of doping. The levels were measured by tunnelling in Mo and W dichalcogenides on substrates, while these sheets are free, and are themselves uncertain by 0.1 to 0.35 eV. With spin–orbit shifts added, HSE06's one-electron levels missed 21 measured depths by 0.30 eV on average (14% of the gap, against a mark of 10%), mostly by being shallower, and ordered 87% of clearly different pairs rightly. Its charge transition levels missed 12 by 0.29 eV (15%), the screened hybrid's by 0.27 (14%), and both ordered only 55% rightly. HSE06 had the measured type of doping in 24 of 26 cases, and the site, shape or spin in 10 of 14, some of them measured on thicker crystals, and two hosts' ionisation energies missed by 3% on average. Before doubtful measurements were set aside those were 25 of 29, 10 of 15 and, for three hosts, 6%. No formation energy was checked against a measurement. In r²SCAN+rVV10, and mostly in Mo and W dichalcogenides, a cell about twice as large moved formation energies and levels by 0.02 eV on average (under 1% of the mean energy or gap), though a shallow carrier's can move by 0.2. In that functional VASP repeated 49 formation energies to 0.02 eV on average (0.7% of their mean size), and 99 levels to under 0.01 eV (0.3% of the gap). In 59 cases from across this kind, a search with three times the starts found an HSE06 state that was over 0.1 eV lower (4% of a typical gap) at 10 of 195 charges, by up to 0.85 eV, though at none in a Mo or W dichalcogenide.", "definitions": "A defect counts as named while its guests stay near their sites and no other atom leaves its own by most of a bond. Other defects of the same atoms, such as swaps, weren't searched in full. Charge transition levels are thermodynamic, between the lowest shapes and spins found at each charge, and include the weakly screened energy of charging a sheet in vacuum. Of the band gaps, only the screened hybrid's and G₀W₀'s have that energy too, so a level just beyond another method's edge (a negative depth) can be inside a free sheet's gap. The screened hybrid's depths can be a few tenths of an eV too large, as its gap is mostly wider than G₀W₀'s and lacks spin–orbit coupling. A substrate or a dielectric would narrow the gap, and make donors and acceptors shallower. A carrier spreads over the cell if its mean weight on the outer half of the atoms is over 60% of that on all. A charge that is only such a carrier isn't counted, and a method that doesn't hold a charge has no value for its levels. A defect that is positive at mid-gap acts as a donor, and one that is negative as an acceptor, while a neutral one may still be a deep trap. There two charges are given where a level lies within 0.1 eV, and a neutral defect's spread carrier counts as given up. The screening length is 2π times the in-plane polarisability. One-electron levels are Kohn–Sham eigenvalues above that method's valence band, aligned by the far atoms with no charge correction. They're among the ten bands on either side of the last filled one, less those that spread over the cell. Without spin or spin–orbit coupling each holds two electrons. HSE06's solid reservoirs have r²SCAN+rVV10's cells, which are scaled to its own minimum unless they hold layers, chains or molecules. In a limit that is rich in one of the host's elements, the monolayer sets the other's, and no further compound is considered. A method in which the monolayer is unstable against its elements has no such limits. Heights count from the bent sheet, and nearest atoms are in Å from the defect's middle, with z along the normal. Moments are Hirshfeld's. A small v is a vacancy.", "notes": ["At the charge +2, r²SCAN+rVV10 didn't hold a further hole at the defect.", "At the charge -2, r²SCAN+rVV10 didn't hold a further electron at the defect."], "host_values": {"lattice_constants_Å": {"HSE06": [2.883], "r²SCAN+rVV10": [2.89], "rev-vdW-DF2": [2.903]}, "bonds_in_HSE06_Å": {"Si–N": [1.73, 1.74], "Mo–N": [2.07]}, "band_gap_eV": {"HSE06": 2.28, "screened hybrid": 2.85, "r²SCAN+rVV10": 1.9, "rev-vdW-DF2": 1.77, "r²SCAN+rVV10 with spin–orbit coupling": 1.9, "G₀W₀ from r²SCAN, on HSE06's structure": 2.65}, "valence_band_from_the_vacuum_eV": {"HSE06": -5.79, "screened hybrid": -6.03, "r²SCAN+rVV10": -5.47, "rev-vdW-DF2": -5.58, "r²SCAN+rVV10 with spin–orbit coupling": -5.47}, "static_screening_length_in_r²SCAN+rVV10_Å": 49.4, "formation_energy_eV_per_formula_unit": {"HSE06": -7.01, "r²SCAN+rVV10": -7.9, "rev-vdW-DF2": -7.17}}, "formation_energy_when_neutral_eV": {"from solid Se (P3_121) and N₂ gas": {"HSE06": 4.63, "r²SCAN+rVV10": 4.83, "rev-vdW-DF2": 4.55}}, "charge_with_the_Fermi_level_at_mid_gap": {"HSE06": "0", "screened hybrid": "0", "r²SCAN+rVV10": "0", "rev-vdW-DF2": "0 or -1"}, "charges_stable_within_the_gap": {"HSE06": [1, 0, -1], "screened hybrid": [1, 0, -1]}, "charge_transition_levels": [{"transition": "(+1/0)", "from_the_vacuum_eV": {"HSE06": -5.0, "screened hybrid": -5.05, "r²SCAN+rVV10": -5.07, "rev-vdW-DF2": -5.28, "r²SCAN+rVV10 with spin–orbit coupling": -5.07}, "above_the_valence_band_eV": {"HSE06": 0.79, "screened hybrid": 0.97, "r²SCAN+rVV10": 0.4, "rev-vdW-DF2": 0.3, "r²SCAN+rVV10 with spin–orbit coupling": 0.4}, "below_the_conduction_band_eV": {"HSE06": 1.49, "screened hybrid": 1.88, "r²SCAN+rVV10": 1.5, "rev-vdW-DF2": 1.47, "r²SCAN+rVV10 with spin–orbit coupling": 1.5}}, {"transition": "(0/-1)", "from_the_vacuum_eV": {"HSE06": -4.2, "screened hybrid": -4.09, "r²SCAN+rVV10": -4.14, "rev-vdW-DF2": -4.66, "r²SCAN+rVV10 with spin–orbit coupling": -4.14}, "above_the_valence_band_eV": {"HSE06": 1.59, "screened hybrid": 1.94, "r²SCAN+rVV10": 1.33, "rev-vdW-DF2": 0.92, "r²SCAN+rVV10 with spin–orbit coupling": 1.33}, "below_the_conduction_band_eV": {"HSE06": 0.69, "screened hybrid": 0.91, "r²SCAN+rVV10": 0.57, "rev-vdW-DF2": 0.85, "r²SCAN+rVV10 with spin–orbit coupling": 0.57}}], "agreement_of_the_methods": "HSE06, r²SCAN+rVV10 and rev-vdW-DF2 agree on the sign of the formation energy from the elements, and span 0.28 eV, or 6% of the largest. HSE06, screened hybrid, r²SCAN+rVV10 and rev-vdW-DF2 agree on its charge at mid-gap, though a level lies close to there. From the vacuum, the 4 functionals' (+1/0) levels span 0.28 eV, or 12% of HSE06's gap. From the vacuum, the 4 functionals' (0/-1) levels span 0.57 eV, or 25% of HSE06's gap.", "states": [{"charge": 1, "method": "HSE06", "net_spin_μB": 0, "structure": "One Se lies 0.20 Å outwards from a site of N, with 1 Si at 2.19 Å and 3 Mo at 2.32 Å. From it, that site's other neighbours are 1 N at 2.72 Å.", "Bader_charges_e": ["Se -0.78"], "one_electron_levels_in_the_gap_eV": {"HSE06": [], "r²SCAN+rVV10 with spin–orbit coupling": []}, "charge_correction_eV": 1.16, "nearest_atoms": ["Se 0.00 0.00 1.47", "Mo 0.00 -1.75 -0.06", "Mo -1.52 0.88 -0.06", "Mo 1.52 0.88 -0.06", "Si 0.00 0.00 3.66", "N 0.00 0.00 -1.25", "N 1.49 -0.86 3.67", "N 0.00 1.73 3.67", "N -1.49 -0.86 3.67", "N -1.44 2.51 1.25", "N 1.45 -2.50 1.25", "N 2.89 0.00 1.25", "N 1.44 2.51 1.25", "N -2.89 0.00 1.25", "N -1.45 -2.50 1.25"]}, {"charge": 0, "method": "HSE06", "net_spin_μB": 1, "structure": "One Si lies 1.18 Å outwards from a site of Si, with 3 N at 1.81 Å and 1 Se at 2.60 Å. One Se lies 0.32 Å outwards from a site of N, with 3 Mo at 2.36 Å and 1 Si at 2.60 Å. From it, that site's other neighbours are 1 N at 2.80 Å. Those two sites are 1.74 Å apart, one above the other.", "largest_moments_μB": ["Si 0.66", "N 0.07", "N 0.07", "N 0.07"], "Bader_charges_e": ["Si +2.36", "Se -0.51"], "one_electron_levels_in_the_gap_eV": {"HSE06": [], "r²SCAN+rVV10 with spin–orbit coupling": []}, "nearest_atoms": ["Si 0.00 0.00 4.17", "Se 0.00 0.00 1.57", "N 1.50 -0.87 3.66", "N -1.50 -0.87 3.66", "N 0.00 1.73 3.66", "Mo 0.00 -1.73 -0.04", "Mo -1.50 0.86 -0.04", "Mo 1.50 0.86 -0.04", "N 0.00 0.00 -1.24", "Si -1.43 2.50 3.00", "Si 1.45 -2.49 3.00", "Si 2.88 -0.01 3.00", "Si 1.43 2.50 3.00", "Si -2.88 -0.01 3.00", "Si -1.45 -2.49 3.00", "N -1.44 2.51 1.25", "N 1.45 -2.50 1.25", "N 2.89 0.00 1.25", "N 1.44 2.51 1.25", "N -2.89 0.00 1.25", "N -1.45 -2.50 1.25"], "next_states_found": [{"higher_by_eV": {"HSE06": 1.05}, "net_spin_μB": 1, "structure": "One Se lies 0.19 Å outwards from a site of N, with 1 Si at 2.18 Å and 3 Mo at 2.32 Å. From it, that site's other neighbours are 1 N at 2.70 Å."}]}, {"charge": -1, "method": "HSE06", "net_spin_μB": 0, "structure": "One Si lies 1.58 Å outwards from a site of Si, with 3 N at 1.97 Å. One Se lies 0.37 Å outwards from a site of N, with 3 Mo at 2.38 Å. From it, that site's other neighbours are 1 N at 2.85 Å. Those two sites are 1.74 Å apart, one above the other.", "Bader_charges_e": ["Si +1.62", "Se -0.39"], "one_electron_levels_in_the_gap_eV": {"HSE06": ["0.28: filled, 45% on Si, 35% on N, 17% on Mo"], "r²SCAN+rVV10 with spin–orbit coupling": ["0.34 (×2): filled"]}, "charge_correction_eV": 1.19, "nearest_atoms": ["Si 0.00 0.00 4.58", "Se 0.00 0.00 1.62", "N 1.51 -0.87 3.66", "N 0.00 1.74 3.66", "N -1.51 -0.87 3.66", "Mo 0.00 -1.72 -0.03", "Mo -1.49 0.86 -0.03", "Mo 1.49 0.86 -0.03", "N 0.00 0.00 -1.23", "Si -1.41 2.48 3.02", "Si 1.44 -2.46 3.02", "Si 2.85 -0.02 3.02", "Si 1.41 2.48 3.02", "Si -2.85 -0.02 3.02", "Si -1.44 -2.46 3.02", "N -1.45 2.51 1.25", "N 1.45 -2.51 1.25", "N 2.90 0.00 1.25", "N 1.45 2.51 1.25", "N -2.90 0.00 1.25", "N -1.45 -2.51 1.25"]}], "run_times": ["r²SCAN+rVV10 single point in our DFT code (112 atoms): 21 s on 4 vCPUs (AMD EPYC).", "r²SCAN+rVV10 rough relaxations of the search, up to eight in turn, in our DFT code, 16 runs (112 atoms): 93 to 5,716 s each on 4 vCPUs (AMD EPYC, AMD EPYC 9755).", "relaxations with a learned potential, and not DFT (112 atoms): 7 s on one shared H100.", "r²SCAN+rVV10 single point in our DFT code, 5 runs (252 atoms): 46 to 270 s each on 16 vCPUs (AMD EPYC, AMD EPYC 9755).", "r²SCAN+rVV10 relaxation in our DFT code, 6 runs (252 atoms): 68 to 543 s each on 16 vCPUs (AMD EPYC, AMD EPYC 9755, Intel Xeon).", "HSE06 single point in our DFT code (252 atoms): 15 s on one H200.", "HSE06 relaxation in our DFT code, 7 runs (252 atoms): 13 to 38 s each on one H200.", "HSE06 search for a lower electronic state in our DFT code, 3 runs (252 atoms): 49 to 78 s each on one H100.", "r²SCAN+rVV10 search for a lower electronic state in our DFT code, 3 runs (252 atoms): 469 to 1,254 s each on 16 vCPUs (AMD EPYC 9755).", "screened hybrid single point in our DFT code (252 atoms): 31 s on one H200.", "screened hybrid single point with a search for a lower electronic state in our DFT code, 3 runs (252 atoms): 53 to 136 s each on one H100.", "rev-vdW-DF2 single point in our DFT code (252 atoms): 52 s on 16 vCPUs (AMD EPYC).", "rev-vdW-DF2 relaxation with a search for a lower electronic state in our DFT code, 3 runs (252 atoms): 191 to 518 s each on 16 vCPUs (AMD EPYC 9755).", "r²SCAN+rVV10 spin–orbit single point in our DFT code (252 atoms): 25 s on one H200.", "r²SCAN+rVV10 spin–orbit single point with a search for a lower electronic state in our DFT code, 3 runs (252 atoms): 28 to 43 s each on one H100."]}